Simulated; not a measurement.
{"formula": "NaTaCl6", "space_group": "P2_1/c", "property": "orbital make-up of the electronic states", "method": {"name": "r²SCAN+rVV10, with Löwdin's projections of the states", "program": "our DFT code", "known_error": "In our tests on 61 crystals, our DFT code and VASP agreed within 0.05 eV on a centre and 1 point on a share nine times in ten, but another choice of orbitals often changes a share by 10 to 60% of itself, and typically moves a centre by 0.1 eV, or by 0.3 for an early metal's d and 0.7 for a metal's p."}, "notes": ["Our DFT code projects the states on free atoms' orbitals, made orthogonal by Löwdin's method, and our own script averages over energy, so counts and shares are approximate.", "A shell's centre is the mean energy of the middle 80% of its filled states, over all its element's atoms, and its marks are the means around their 10% and 90% points. Its count includes its share of the bonds, so a formally empty shell has one too.", "Energies are from the valence-band top, and states are counted down to −17 eV. A shell may have gaps between its marks, so its centre is a mean and needn't be a level. Weight in a distant band can pull a mark far out, and the centre too.", "The shares of the highest filled and the lowest empty state are means over any states that are degenerate with them. Those within 0.3 eV can differ, since a flatter band nearby can outweigh that state.", "The rest of the states lies in shells that aren't named, such as most elements' outer s, or in no orbital, as between the atoms. Most metals' empty p shells aren't projected on, so their neighbours' counts and shares take in part of that weight.", "These states are calculated without spin–orbit coupling, which would split Ta 5d.", "The remaining notes are on the crystal's structure and ground state.", "The gap of a halide in r²SCAN+rVV10 is typically 25 to 35% too narrow, by our tests."], "values": {"filled_shells": {"Ta 5d": {"electrons_per_atom": 3.2, "centre_eV": null, "lower_mark_eV": null, "upper_mark_eV": -2.1}, "Cl 3p": {"electrons_per_atom": 5.4, "centre_eV": -1.54, "lower_mark_eV": -3.3, "upper_mark_eV": -0.3}}, "shares_within_0.3_eV_of_the_valence_band_top_percent": {"Cl 3p": 99}, "shares_within_0.3_eV_of_the_conduction_band_bottom_percent": {"Ta 5d": 69, "Cl 3p": 26, "the rest": 5}, "shares_of_the_highest_filled_state_percent": {"Cl 3p": 99}, "shares_of_the_lowest_empty_state_percent": {"Ta 5d": 71, "Cl 3p": 24, "the rest": 6}}, "structure": {"cell": {"a": 6.334, "b": 6.8, "c": 18.701, "beta": 91.24}, "sites": [["Na", "4e", 0.2056, 0.1883, 0.2531], ["Ta", "4e", 0.2584, 0.7147, 0.6139], ["Cl", "4e", 0.0484, 0.0349, 0.846], ["Cl", "4e", 0.0819, 0.0083, 0.6542], ["Cl", "4e", 0.1086, 0.7473, 0.0032], ["Cl", "4e", 0.382, 0.6833, 0.7395], ["Cl", "4e", 0.4142, 0.0834, 0.0896], ["Cl", "4e", 0.4428, 0.106, 0.4097]], "relaxed_in": "r²SCAN+rVV10", "starting_structure": "a measured one from the Crystallography Open Database"}, "ground_state": {"method": "r²SCAN+rVV10", "program": "our DFT code", "energy_above_hull_meV_per_atom": 0, "magnetic_order": "none"}, "notes_on_the_results": {"notes": ["Part of Ta 5d lies far down, among the s bands, which pull its lower mark down to −11.9 eV, and can pull its centre too, which comes out at −3.61 eV, so neither is given as a value."]}, "run_times": {"this_property": ["Our DFT code, r²SCAN+rVV10 single point with density of states (32 atoms, 48 k-points, 216-point k-mesh for the density of states): 2.2 min on 16 vCPUs (AMD EPYC)."]}}